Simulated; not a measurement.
{"formula": "LiLuPtPb", "space_group": "F-43m", "property": "Bader charges", "method": {"name": "r²SCAN, with Bader's analysis of the density", "program": "our DFT code", "known_error": "In our tests on over 100 crystals, our DFT code's and VASP's mean charges of an element differed by 0.01 e in the median, and by about 0.3 e at most, in perchlorates, where our DFT code's match a calculation with all the electrons."}, "notes": ["A Bader charge is not an oxidation state: in a salt it's usually smaller, and in an alloy it also counts how the atoms share the space.", "Our own script averages the atoms' charges, and gives any maximum of the density on a bond between two like atoms of a non-metal or metalloid to those atoms.", "Electrons between the atoms, as in an electride, count as an atom's unless the density has a maximum there.", "The values leave out spin–orbit coupling."], "caution": "The crystal's structure or ground state is in some doubt; see the notes after the results.", "structure": {"cell": {"a": 6.712}, "sites": [["Li", "4a", 0, 0, 0], ["Lu", "4c", 0.25, 0.25, 0.25], ["Pt", "4b", 0.5, 0.5, 0.5], ["Pb", "4d", 0.75, 0.75, 0.75]], "relaxed_in": "r²SCAN", "starting_structure": "a calculated one from the Open Quantum Materials Database"}, "values": {"mean_charges_e": {"Li": 0.85, "Lu": 1.55, "Pt": -1.87, "Pb": -0.53}, "mean_basin_volumes_Å3": {"Li": 3.6, "Lu": 15.7, "Pt": 28.5, "Pb": 27.7}}, "ground_state": {"method": "r²SCAN", "program": "our DFT code", "energy_above_hull_meV_per_atom": 52, "magnetic_order": "none"}, "notes_on_the_results": {"notes": ["The remaining notes are on the crystal's structure and ground state.", "The ground state's bands, in r²SCAN, touch or overlap only slightly, and that functional can close a real gap."]}, "run_times": {"this_property": ["Our DFT code, r²SCAN single point with Bader charges (4 atoms, 14×14×14 k-mesh): 21 s on 4 vCPUs (Intel Xeon)."]}}